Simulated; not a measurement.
{"formula": "La2Bi7O14", "space_group": "P1", "property": "Bader charges", "method": {"name": "r²SCAN+rVV10, with Bader's analysis of the density", "program": "our DFT code", "known_error": "In our tests on over 100 crystals, our DFT code's and VASP's mean charges of an element differed by 0.01 e in the median, and by about 0.3 e at most, in perchlorates, where our DFT code's match a calculation with all the electrons."}, "notes": ["Sites are numbered by element in the order of the structure's list, and are given only where an element's atoms differ by 0.05 e or more.", "A Bader charge is not an oxidation state: in a salt it's usually smaller, and in an alloy it also counts how the atoms share the space.", "Our own script averages the atoms' charges, and gives any maximum of the density on a bond between two like atoms of a non-metal or metalloid to those atoms.", "The values leave out spin–orbit coupling.", "The remaining notes are on the crystal's structure and ground state.", "r²SCAN+rVV10 can choose the wrong magnetic order, or give one to a crystal that really has none."], "caution": "The crystal's structure or ground state is in some doubt; see the notes after the results.", "values": {"mean_charges_e": {"La": 2.21, "Bi": 1.87, "O": -1.25}, "charges_of_unlike_sites_e": {"Bi1": 1.86, "Bi2": 1.8, "Bi3": 2.06, "Bi4": 1.77, "Bi5": 1.93, "Bi6": 1.83, "Bi7": 1.83, "O1": -1.28, "O2": -1.25, "O3": -1.22, "O4": -1.26, "O5": -1.25, "O6": -1.26, "O7": -1.2, "O8": -1.27, "O9": -1.25, "O10": -1.26, "O11": -1.28, "O12": -1.2, "O13": -1.26, "O14": -1.29}, "mean_basin_volumes_Å3": {"La": 18.7, "Bi": 21.7, "O": 14.8}}, "structure": {"cell": {"a": 6.991, "b": 7.003, "c": 9.528, "alpha": 98.14, "beta": 97.1, "gamma": 118.37}, "sites": [["La", "1a", 0, 0, 0], ["La", "1a", 0.3297, 0.6495, 0.9676], ["Bi", "1a", 0.1827, 0.4372, 0.3202], ["Bi", "1a", 0.2766, 0.2545, 0.6631], ["Bi", "1a", 0.4603, 0.1234, 0.3092], ["Bi", "1a", 0.5619, 0.901, 0.6626], ["Bi", "1a", 0.644, 0.3038, 0.9704], ["Bi", "1a", 0.7642, 0.8433, 0.3219], ["Bi", "1a", 0.9031, 0.5342, 0.6608], ["O", "1a", 0.0814, 0.3807, 0.0972], ["O", "1a", 0.1127, 0.0725, 0.266], ["O", "1a", 0.414, 0.7833, 0.2824], ["O", "1a", 0.2279, 0.8013, 0.6282], ["O", "1a", 0.3083, 0.2509, 0.8859], ["O", "1a", 0.4031, 0.0524, 0.086], ["O", "1a", 0.5176, 0.4615, 0.3343], ["O", "1a", 0.5037, 0.597, 0.7375], ["O", "1a", 0.5985, 0.2487, 0.7244], ["O", "1a", 0.6445, 0.9938, 0.8941], ["O", "1a", 0.693, 0.7325, 0.0989], ["O", "1a", 0.7999, 0.1906, 0.3431], ["O", "1a", 1.0355, 0.3449, 0.7328], ["O", "1a", 1.0021, 0.6877, 0.8812]], "relaxed_in": "r²SCAN+rVV10", "starting_structure": "a calculated one from the Materials Project"}, "ground_state": {"method": "r²SCAN+rVV10", "program": "our DFT code", "energy_above_hull_meV_per_atom": 69, "magnetic_order": "antiferromagnetic", "kind_of_order_is_decided_in_this_method": false}, "notes_on_the_results": {"notes": ["The remaining notes are on the crystal's structure and ground state.", "The crystal's relaxation moved far from the starting structure.", "The magnetic order is undecided, since the lowest states are too close to rank with confidence.", "The ground state's band edges weren't searched for again with spin–orbit coupling, so its gap with that may be too wide.", "Where a spin is spread over several atoms, as here, the gap in r²SCAN+rVV10 was typically about half of HSE06's in our tests."]}, "run_times": {"this_property": ["Our DFT code, r²SCAN+rVV10 single point with Bader charges (46 atoms, 60 k-points, spin-polarised): 7.7 min on 16 vCPUs (AMD EPYC)."]}}